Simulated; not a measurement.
{"formula": "BaAu", "space_group": "Fm-3m", "property": "plasma frequency and Fermi velocity", "method": {"name": "r²SCAN", "program": "The DFT code and BoltzTraP2 26.3.1", "known_error": "In our tests on 28 metals, its plasma frequencies missed the measured ones by 13% in the median and were mostly too high, most of all in the magnets Fe and FeSn, at 1.7 and 2.6 times the measured."}, "notes": ["BoltzTraP2 interpolated the bands from 104 irreducible k-points. The sums over the Fermi surface are at 300 K, without spin–orbit coupling. The plasma frequency is Drude's, unscreened. All electrons are taken to have one mean free path λ, which isn't calculated. Correlations that make electrons heavier are left out."], "values": {"plasma_frequency_eV": 4.28, "rms_fermi_velocity_1e5_m_per_s": 6.35, "resistivity_times_mean_free_path_1e-16_ohm_m2": 17.7}, "structure": {"cell": {"a": 6.653}, "sites": [["Ba", "4a", 0, 0, 0], ["Au", "4b", 0.5, 0.5, 0.5]], "relaxed_in": "r²SCAN", "starting_structure": "a calculated one from the Open Quantum Materials Database"}, "ground_state": {"method": "r²SCAN", "program": "dft", "energy_above_hull_meV_per_atom": 31, "magnetic_order": "none"}, "notes_on_the_results": {"notes": ["On their own k-mesh, these sums have 0.64 states per eV and atom at the Fermi level.", "The remaining notes are on the crystal's structure and ground state.", "The crystal lies 31 meV per atom above another structure of this formula, a measured one (COD 1510584) in space group Pnma."]}, "run_times": {"this_property": ["r²SCAN single point with band energies, 3 runs (2 atoms, 9×9×9 k-mesh): from 8 s (bands at 45 k-points) to 11 s (bands at 320 k-points) on 4 vCPUs (Intel Xeon), summing to 29 s.", "BoltzTraP2, band interpolation and Boltzmann transport, 2 runs (2 atoms, 1 band): 5 s (45 irreducible k-points) and 5 s (104 irreducible k-points) on 4 vCPUs (Intel Xeon).", "Together these used 2.6 vCPU-minutes."]}}